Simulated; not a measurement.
{"formula": "Rb5AgO2(CO3)", "space_group": "Pmm2", "property": "spin–orbit splittings at the band edges", "method": {"name": "r²SCAN with spin–orbit coupling", "program": "dft", "known_error": "In our tests on 11 semiconductors with no atom heavier than tellurium, r²SCAN's split-off energies were typically 5% under the measured ones (in Carrier and Wei, arXiv:cond-mat/0403409), while its gaps are usually too narrow, and its spin splittings have had only one test against measurement (Sakano et al., arXiv:1205.3005)."}, "notes": ["The bands, and so the gap, were made self-consistent with spin–orbit coupling, with no atom moved.", "Coordinates of k are in the reciprocal axes of the conventional cell.", "The remaining notes are on the crystal's structure and ground state.", "r²SCAN+rVV10 puts Cu's and Ag's filled d levels too high, so such a compound's gap is typically 0.8 to 1.5 eV too narrow, and can close."], "structure": {"cell": {"a": 5.388, "b": 9.552, "c": 5.568}, "sites": [["Rb", "1a", 0, 0, 0], ["Rb", "2g", 0, 0.2572, 0.4647], ["Rb", "2h", 0.5, 0.263, 0.9493], ["Ag", "1b", 0, 0.5, 0.9648], ["C", "1c", 0.5, 0, 0.5051], ["O", "1c", 0.5, 0, 0.7375], ["O", "2g", 0, 0.2898, 0.9653], ["O", "2h", 0.5, 0.1178, 0.3896]], "relaxed_in": "r²SCAN+rVV10", "starting_structure": "a calculated one, made by putting other elements into a structure from the Materials Project or the Crystallography Open Database and relaxing it with the learned potential PET-OMat"}, "values": {"r²SCAN_gap_without_the_coupling_eV": 1.52, "r²SCAN_gap_with_the_coupling_eV": 1.51, "valence_top_at": "zone-boundary point k = (0, 0.5, 0)", "conduction_bottom_at": "Γ", "valence_spin_splitting_meV": 0, "valence_spin_splitting_coefficient_α_eV_Å": "under 0.05", "conduction_spin_splitting_meV": 0, "conduction_spin_splitting_coefficient_α_eV_Å": "under 0.05"}, "ground_state": {"method": "r²SCAN+rVV10", "program": "dft", "energy_above_hull_meV_per_atom": 57, "magnetic_order": "none"}, "notes_on_the_results": {"notes": ["Without the coupling, neither edge is a threefold level that lies clear of the other bands, so no split-off energy is given.", "Spins at the valence edge: the band's two branches lie within 1 meV of each other. Near the zone-boundary point k = (0, 0.5, 0) they have no splitting that is linear in k, or one with a coefficient under 0.05 eV Å. The fit gives about 0.030, which is too small to be resolved here.", "Spins at the conduction edge: the band's two branches lie within 1 meV of each other. Near Γ they have no splitting that is linear in k, or one with a coefficient under 0.05 eV Å."]}, "run_times": {"this_property": ["r²SCAN single point, 2 runs (12 atoms): 10 s (36 k-points) and 22 s (144 k-points) on 4 vCPUs (Intel Xeon).", "r²SCAN single point with band energies (12 atoms, 36 k-points, bands at 71 k-points): 24 s on 16 vCPUs (Intel Xeon).", "r²SCAN single point with band energies (12 atoms, 36 k-points, bands at 28 k-points): 22 s on 4 vCPUs (Intel Xeon).", "r²SCAN+SOC single point with band energies (12 atoms, 36 k-points, with a search for the band edges over many further k-points): 50 s on 16 vCPUs (Intel Xeon).", "Together these used 23 vCPU-minutes."]}}